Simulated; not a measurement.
{"formula": "Sr4Ru2O9", "space_group": "P321", "property": "Bader charges", "method": {"name": "r²SCAN, with Bader's analysis of the density", "program": "our DFT code", "known_error": "In our tests on over 100 crystals, our DFT code's and VASP's mean charges of an element differed by 0.01 e in the median, and by about 0.3 e at most, in perchlorates, where our DFT code's match a calculation with all the electrons."}, "notes": ["Sites are numbered by element in the order of the structure's list, and are given only where an element's atoms differ by 0.05 e or more.", "A Bader charge is not an oxidation state: in a salt it's usually smaller, and in an alloy it also counts how the atoms share the space.", "Our own script averages the atoms' charges, and gives any maximum of the density on a bond between two like atoms of a non-metal or metalloid to those atoms.", "The remaining notes are on the crystal's structure and ground state.", "r²SCAN can choose the wrong magnetic order, or give one to a crystal that really has none."], "caution": "The crystal's structure or ground state is in some doubt; see the notes after the results.", "values": {"mean_charges_e": {"Sr": 1.63, "Ru": 2.01, "O": -1.17}, "charges_of_unlike_sites_e": {"O1": -1.18, "O2": -1.17, "O3": -1.25, "O4": -1.12, "O5": -1.15}, "mean_basin_volumes_Å3": {"Sr": 16.6, "Ru": 9.9, "O": 14.6}}, "structure": {"cell": {"a": 9.653, "c": 8.107}, "sites": [["Sr", "3e", 0.3239, 0, 0], ["Sr", "3f", 0.3491, 0, 0.5], ["Sr", "6g", 0.018, 0.6819, 0.2466], ["Ru", "2c", 0, 0, 0.1717], ["Ru", "2d", "1/3", "2/3", 0.0728], ["Ru", "2d", "1/3", "2/3", 0.4146], ["O", "3e", 0.8456, 0, 0], ["O", "6g", 0.0096, 0.177, 0.7189], ["O", "6g", 0.1623, 0.5155, 0.2456], ["O", "6g", 0.1754, 0.684, 0.961], ["O", "6g", 0.1739, 0.6871, 0.5273]], "relaxed_in": "r²SCAN", "starting_structure": "a calculated one from the Materials Project"}, "ground_state": {"method": "r²SCAN", "program": "our DFT code", "energy_above_hull_meV_per_atom": 0, "magnetic_order": "antiferromagnetic"}, "notes_on_the_results": {"notes": ["The remaining notes are on the crystal's structure and ground state.", "Without a U, the gap in r²SCAN of a compound with moments on an open d shell can be several times too narrow.", "The ground state leaves out spin–orbit coupling, which is strong on Ru, and can change or remove the moments, and with them the order and any gap."]}, "run_times": {"this_property": ["Our DFT code, r²SCAN single point with Bader charges (45 atoms, 80 k-points, spin-polarised): 96 s on 16 vCPUs (AMD EPYC)."]}}